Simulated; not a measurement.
{"formula": "Ti9In3C2", "space_group": "P-3m1", "property": "electric field gradients and quadrupole couplings", "method": {"name": "r²SCAN", "program": "dft", "known_error": "In our tests on 74 crystals, none a known magnet or with a U, 83 quadrupole couplings lay typically 10% from the measured ones, but small ones can be far off, and in four salts with nearly degenerate d orbitals Fe's Mössbauer splittings were mostly 1.6 to 3 times too large."}, "notes": ["The gradients are for atoms at rest. Vzz is the tensor's principal value of largest size. A coupling is the size of eQVzz/h, for the isotope's tabulated quadrupole moment Q (Stone, IAEA, INDC(NDS)-0833, 2021). A site's number counts its element's sites in the structure's order.", "Spin–orbit coupling is left out, which can move the gradients at and beside In. In our tests it moved some heavy elements' by next to nothing, and Bi's in Bi₂Se₃ by over half.", "The gradients are those of the magnetic state, whose order, uneven filling of the orbitals or slight distortion can give a site a gradient or an asymmetry that the structure's symmetry forbids. Where it makes a site's atoms differ, the largest is given. An NQR line leaves out the hyperfine field of that order, which would split it.", "The remaining notes are on the crystal's structure and ground state.", "r²SCAN can give a metal moments that are too large, or that the real one lacks, and can choose the wrong order."], "caution": "Some of these results are doubtful; see the notes after them.", "values": {"sites": {"Ti1": {"Vzz_1e21_V_per_m2": -11.2, "asymmetry": 0.0, "isotope": "49Ti", "quadrupole_coupling_size_MHz": 66.6, "highest_NQR_line_MHz": 14.3}, "Ti2": {"Vzz_1e21_V_per_m2": -7.26, "asymmetry": 0.0, "isotope": "49Ti", "quadrupole_coupling_size_MHz": 43.3, "highest_NQR_line_MHz": 9.29}, "In1": {"Vzz_1e21_V_per_m2": -0.76, "asymmetry": 0.0, "Vzz_axis": "along c", "isotope": "115In", "quadrupole_coupling_size_MHz": 14.2, "highest_NQR_line_MHz": 2.36}, "In2": {"Vzz_1e21_V_per_m2": 0.45, "asymmetry": 0.0, "Vzz_axis": "along c", "isotope": "115In", "quadrupole_coupling_size_MHz": 8.35, "highest_NQR_line_MHz": 1.39}, "C": {"Vzz_1e21_V_per_m2": -0.01}}}, "structure": {"cell": {"a": 5.967, "c": 7.31}, "sites": [["Ti", "3e", 0.5, 0, 0], ["Ti", "6i", 0.1646, 0.8354, 0.3353], ["In", "1a", 0, 0, 0], ["In", "2d", "1/3", "2/3", 0.666], ["C", "2d", "1/3", "2/3", 0.1694]], "relaxed_in": "r²SCAN", "starting_structure": "a guess, made by putting other elements into another crystal's structure, and relaxing or resizing it with learned potentials"}, "ground_state": {"method": "r²SCAN", "program": "dft", "energy_above_hull_meV_per_atom": 19, "magnetic_order": "ferromagnetic", "kind_of_order_is_decided_in_this_method": false}, "notes_on_the_results": {"notes": ["By Löwdin's projections, In1's p orbital along the axis of Vzz holds 0.98 electrons, and the two across it 0.96 each on average; In2's p orbital along the axis of Vzz holds 0.96 electrons, and the two across it 0.97 each on average. These counts move charge from anions to cations, so they compare only between sites with like neighbours, and to about 0.03 electron. In our tests an imbalance of under 0.2 electron followed the gradient poorly.", "At Ti1, Ti2 and C, a coarser mesh of k-points may change the gradient by up to a quarter, or by 0.04 × 10²¹ V/m² where it is small.", "At C the asymmetry comes out as 0.00. Only Vzz is given as a value, and it shows only that the gradient is near zero, since in a metal so small a one may be mostly the k-mesh's noise.", "The remaining notes are on the crystal's structure and ground state.", "The magnetic order is undecided, since the lowest states are too close to rank with confidence."]}, "run_times": {"this_property": ["r²SCAN single point with electric field gradients, 2 runs (14 atoms, spin-polarised): 3.3 min (525 k-points) and 7.1 min (972 k-points) on 16 vCPUs (AMD EPYC).", "r²SCAN single point (14 atoms, 576 k-points, spin-polarised): 4.8 min on 16 vCPUs (AMD EPYC).", "Together these used 4.0 vCPU-hours."]}}